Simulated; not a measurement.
{"material": "amorphous Si₇₆Al₂₄ oxynitride with 16% N", "family": "silicate glasses and oxynitrides", "design": {"base": "Si", "second": "Al", "second_percent": 24, "third": null, "third_percent": 0, "fourth": null, "fourth_percent": 0, "nitrogen": 16}, "nominal_atomic_percent": {"Al": 8.76, "N": 10.16, "O": 53.35, "Si": 27.73}, "method": "One cell of this glass, which learned potentials quenched from the melt and DFT then relaxed. One cell's values scatter about the glass's. Springs kept the hot anions from pairing. So fast a quench leaves more disorder than a real glass has, and the composition may really crystallise or unmix. VASP then calculated the cells in r²SCAN+rVV10 at one k-point, without spin. A learned potential proposes how the ions follow a strain or a field, and directions in which it slides are pinned. That can leave one cell's modulus a fifth too high. The moduli are Voigt's averages, an upper bound. Neighbours are counted within 1.32 times the cation's usual distance to its three nearest anions, and their means are over the cations. The mean bond length averages each kind of bond's median. The formation energy is from the elements' crystals and molecules, with no correction. The electrons' responses are plain r²SCAN's. The spectrum is of independent electrons on a finer mesh, with the empty bands raised by HSE06's shift. Tauc's line is fitted where α is 30,000 to 200,000 per cm, and no gap is given where it ends well below the cells' lowest transitions. The index is at 633 nm, from ε∞ in a finite field, with that spectrum's dispersion.", "check_against_measurements": {"summary": "Against measurements on dense films and bulk glasses of oxides and oxynitrides, this method's mean error, and its root-mean-square error in a change, were: density 1% low and 5% (45 cases); Young's modulus 18% low and 21% (29 cases); index 1% high and 3% (34 cases); dielectric constant κ 3% low and 37% (76 cases); Tauc gap 13% low and 23% (31 cases, and 1 with no value). Over amorphous materials of all sorts, they were 1% high and 2% for 50 bond lengths, and 1% high and 13% for 53 coordination numbers. No formation energy or thermal conductivity was compared.", "properties": {"density": {"bar": "met", "least_change_taken_as_resolved": "12%"}, "Young's modulus": {"bar": "missed, with an error in a change of 21% (23% among films), against a bar of 11% and 64% for predicting no change", "least_change_taken_as_resolved": "26%"}, "refractive index": {"bar": "missed, with an error in a change of 4.1% among films, against a bar of 3.5% and 19% for predicting no change", "least_change_taken_as_resolved": "7%"}, "dielectric constant κ": {"bar": "missed, with an error in a change of 37% (45% among films), against a bar of 15% and 90% for predicting no change", "least_change_taken_as_resolved": "45%"}, "Tauc gap": {"bar": "missed, with an error in a change of 23%, against a bar of 9% and 39% for predicting no change", "least_change_taken_as_resolved": "26%"}, "mean bond length": {"bar": "missed, with an error in a change of 2.7% among films, against a bar of 2% and 22% for predicting no change", "least_change_taken_as_resolved": "4%"}, "mean coordination number": {"bar": "missed, with an error in a change of 13% (15% among films), against a bar of 10% and 69% for predicting no change", "least_change_taken_as_resolved": "17%"}}}, "atoms_in_the_cell": {"Al": 8, "N": 10, "O": 53, "Si": 28}, "density_g_per_cm3": 2.544, "youngs_modulus_gpa": 104.629, "mean_coordination": 4.083, "mean_bond_length_angstrom": 1.689, "formation_energy_ev_per_atom": -2.64, "static_dielectric_constant": 5.325, "refractive_index": 1.59, "tauc_gap_ev": 6.418, "bulk_modulus_gpa": 71.31, "shear_modulus_gpa": 41.669, "electronic_dielectric_constant": 2.493, "hse06_gap_between_levels_at_gamma_ev": 5.048, "failures": [], "structure_from_the_learned_potential": {"cubic_cell_side_angstrom": 10.923, "positions_angstrom": {"Al": [[5.647, 9.802, 0.915], [0.339, 10.677, 3.108], [10.735, 1.684, 9.04], [8.749, 9.687, 4.89], [0.979, 8.647, 9.292], [7.835, 1.613, 8.554], [4.947, 1.391, 9.959], [10.407, 10.192, 7.631]], "N": [[8.046, 2.37, 6.904], [9.208, 8.973, 6.607], [6.215, 9.475, 7.294], [1.033, 0.547, 7.651], [1.351, 9.12, 2.534], [10.819, 0.851, 1.696], [7.812, 9.209, 9.189], [7.736, 7.033, 7.201], [9.716, 9.265, 3.317], [6.248, 0.803, 5.501]], "O": [[2.549, 5.026, 2.866], [8.084, 2.657, 4.334], [4.344, 5.472, 4.742], [2.385, 5.151, 0.242], [7.081, 9.462, 1.798], [8.929, 0.43, 5.231], [1.485, 3.063, 1.327], [3.661, 0.875, 8.953], [8.147, 7.156, 2.475], [4.092, 9.713, 1.947], [9.378, 0.652, 8.42], [10.653, 6.636, 6.852], [10.256, 4.117, 5.881], [6.286, 5.238, 8.819], [0.887, 8.813, 7.496], [6.401, 4.817, 6.184], [8.594, 4.83, 7.725], [0.727, 8.076, 4.939], [0.999, 7.145, 10.061], [6.404, 4.674, 0.376], [6.416, 3.661, 2.739], [3.229, 0.955, 5.998], [10.686, 6.678, 2.896], [0.906, 0.306, 4.718], [1.548, 4.705, 7.676], [3.356, 7.52, 3.315], [4.04, 4.725, 7.14], [10.39, 9.54, 9.412], [10.554, 3.082, 7.958], [2.513, 0.742, 1.387], [1.317, 1.304, 10.095], [4.247, 1.195, 3.381], [8.651, 0.158, 0.091], [4.986, 5.835, 2.231], [1.419, 2.649, 5.927], [3.037, 7.668, 0.699], [10.08, 2.282, 10.573], [2.419, 6.852, 6.64], [8.903, 4.657, 2.903], [5.336, 9.452, 10.174], [5.036, 3.075, 9.786], [2.201, 9.778, 9.647], [8.975, 6.594, 4.851], [5.099, 0.69, 0.792], [7.612, 2.979, 9.598], [4.705, 2.858, 5.265], [4.126, 3.524, 1.431], [3.248, 6.355, 9.099], [6.384, 0.655, 9.097], [8.41, 2.264, 1.742], [7.099, 9.162, 4.807], [9.276, 8.645, 0.636], [4.528, 10.152, 4.984]], "Si": [[9.207, 7.158, 6.341], [9.162, 6.187, 3.286], [7.717, 8.668, 7.553], [9.433, 1.412, 0.838], [2.193, 0.308, 8.987], [3.804, 5.973, 3.339], [3.957, 0.515, 1.999], [9.184, 3.555, 7.002], [7.126, 5.474, 7.477], [1.002, 7.581, 6.44], [0.657, 3.735, 6.776], [5.497, 4.408, 1.663], [9.008, 9.639, 10.309], [4.877, 4.346, 5.791], [1.199, 1.549, 0.866], [6.366, 3.968, 9.841], [4.578, 1.107, 5.047], [2.438, 6.604, 10.513], [1.638, 1.024, 5.995], [7.767, 1.542, 5.46], [0.23, 8.158, 3.383], [2.872, 5.663, 7.676], [6.257, 9.923, 8.949], [8.483, 8.689, 2.063], [7.982, 3.312, 2.899], [2.625, 4.177, 1.485], [2.872, 8.498, 2.11], [5.98, 10.017, 5.617]]}}, "structure_relaxed_by_dft": {"cubic_cell_side_angstrom": 10.912, "positions_angstrom": {"Al": [[5.633, 9.789, 0.914], [0.335, 10.671, 3.107], [10.731, 1.68, 9.031], [8.742, 9.679, 4.894], [0.972, 8.639, 9.295], [7.834, 1.61, 8.558], [4.953, 1.399, 9.954], [10.397, 10.182, 7.626]], "N": [[8.027, 2.372, 6.905], [9.207, 8.959, 6.607], [6.207, 9.47, 7.28], [1.04, 0.553, 7.644], [1.34, 9.122, 2.523], [10.799, 0.842, 1.689], [7.801, 9.205, 9.177], [7.726, 7.03, 7.181], [9.7, 9.257, 3.315], [6.244, 0.793, 5.472]], "O": [[2.534, 5.025, 2.87], [8.087, 2.656, 4.335], [4.341, 5.467, 4.74], [2.396, 5.147, 0.24], [7.062, 9.453, 1.804], [8.92, 0.426, 5.251], [1.473, 3.06, 1.32], [3.668, 0.875, 8.952], [8.144, 7.143, 2.478], [4.083, 9.709, 1.946], [9.374, 0.651, 8.41], [10.656, 6.628, 6.846], [10.247, 4.103, 5.862], [6.294, 5.241, 8.814], [0.881, 8.807, 7.496], [6.407, 4.809, 6.176], [8.603, 4.839, 7.712], [0.725, 8.081, 4.934], [0.994, 7.132, 10.055], [6.404, 4.672, 0.386], [6.404, 3.662, 2.75], [3.234, 0.946, 5.998], [10.687, 6.67, 2.894], [0.899, 0.296, 4.721], [1.552, 4.701, 7.658], [3.339, 7.521, 3.319], [4.048, 4.72, 7.139], [10.377, 9.536, 9.408], [10.548, 3.073, 7.945], [2.508, 0.742, 1.368], [1.316, 1.301, 10.076], [4.227, 1.203, 3.377], [8.626, 0.164, 0.081], [4.969, 5.836, 2.223], [1.425, 2.642, 5.911], [3.036, 7.668, 0.701], [10.079, 2.277, 10.564], [2.426, 6.847, 6.626], [8.901, 4.644, 2.886], [5.32, 9.438, 10.163], [5.03, 3.083, 9.775], [2.2, 9.767, 9.646], [8.974, 6.559, 4.85], [5.101, 0.69, 0.79], [7.616, 2.98, 9.598], [4.707, 2.852, 5.269], [4.117, 3.516, 1.435], [3.251, 6.36, 9.088], [6.381, 0.657, 9.089], [8.384, 2.252, 1.743], [7.1, 9.141, 4.802], [9.261, 8.642, 0.644], [4.516, 10.128, 4.962]], "Si": [[9.205, 7.139, 6.335], [9.163, 6.17, 3.279], [7.709, 8.663, 7.541], [9.417, 1.41, 0.836], [2.2, 0.303, 8.976], [3.792, 5.974, 3.34], [3.945, 0.523, 1.992], [9.173, 3.551, 6.99], [7.127, 5.475, 7.468], [1.011, 7.582, 6.432], [0.661, 3.727, 6.762], [5.486, 4.406, 1.667], [8.993, 9.63, 10.302], [4.88, 4.342, 5.785], [1.184, 1.546, 0.858], [6.366, 3.97, 9.837], [4.575, 1.108, 5.036], [2.439, 6.601, 10.504], [1.643, 1.016, 5.992], [7.758, 1.544, 5.46], [0.231, 8.156, 3.377], [2.878, 5.661, 7.667], [6.242, 9.914, 8.938], [8.466, 8.681, 2.071], [7.97, 3.307, 2.898], [2.613, 4.173, 1.487], [2.862, 8.499, 2.11], [5.969, 9.993, 5.599]]}}, "run_times": ["melt and quench on the learned potential PET-MAD-S 1.6 (with VASP's single points, to correct its pressure), 6 runs (99 to 101 atoms): 5,389 to 7,371 s each on 4 vCPUs (AMD EPYC).", "r²SCAN+rVV10 relaxation in VASP, 6 runs (99 to 101 atoms): 190 to 765 s each on 16 vCPUs (AMD EPYC, Intel Xeon).", "r²SCAN response to a field in VASP, 4 runs (99 to 101 atoms): 608 to 1,427 s each on 16 vCPUs (AMD EPYC, Intel Xeon).", "r²SCAN+rVV10 force constants in VASP, 4 runs (99 to 101 atoms): 419 to 649 s each on 16 vCPUs (AMD EPYC, Intel Xeon).", "r²SCAN+rVV10 elastic constants in VASP, 6 runs (99 to 101 atoms): 600 to 1,413 s each on 16 vCPUs (AMD EPYC, Intel Xeon).", "HSE06 levels in VASP, 4 runs (99 to 101 atoms): 103 to 144 s each on 16 vCPUs (AMD EPYC).", "r²SCAN optical spectrum in VASP, 4 runs (99 to 101 atoms): 319 to 621 s each on 16 vCPUs (AMD EPYC).", "r²SCAN response to a field in VASP (again, by damped steps, as the Born charges had missed their sum rule) (99 atoms): 1,899 s on 16 vCPUs (AMD EPYC)."]}